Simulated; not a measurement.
{"formula": "Cs4Th2(P2S6)3", "space_group": "P-1", "property": "orbital make-up of the electronic states", "method": {"name": "r²SCAN+rVV10, with Löwdin's projections of the states", "program": "our DFT code", "known_error": "In our tests on 61 crystals, our DFT code and VASP agreed within 0.05 eV on a centre and 1 point on a share nine times in ten, but another choice of orbitals often changes a share by 10 to 60% of itself, and typically moves a centre by 0.1 eV, or by 0.3 for an early metal's d and 0.7 for a metal's p."}, "notes": ["Our DFT code projects the states on free atoms' orbitals, made orthogonal by Löwdin's method, and our own script averages over energy, so counts and shares are approximate.", "A shell's centre is the mean energy of the middle 80% of its filled states, over all its element's atoms, and its marks are the means around their 10% and 90% points. Its count includes its share of the bonds, so a formally empty shell has one too.", "Energies are from the valence-band top, and states are counted down to −12 eV, or −17 for Cs 5p, Th 6d, P 3p and S 3p. A shell may have gaps between its marks, so its centre is a mean and needn't be a level. Weight in a distant band can pull a mark far out, and the centre too.", "The shares of the highest filled and the lowest empty state are means over any states that are degenerate with them. Those within 0.3 eV can differ, since a flatter band nearby can outweigh that state.", "In reality the 5f states of Th are much changed by spin–orbit coupling and by correlation, which are left out, so their figures are only a rough guide.", "The rest of the states lies in shells that aren't named, such as most elements' outer s, or in no orbital, as between the atoms. Most metals' empty p shells aren't projected on, so their neighbours' counts and shares take in part of that weight.", "The empty d shell of Cs isn't projected on, so the other atoms' shares take in part of that weight.", "The d shell of Th is wide enough to take in part of the neighbours' states, so its weight in the filled states can be too high.", "The f shell of Th is empty in the free atom, so its count is mixed in from other states, and its weight in the filled states depends much on the projection.", "r²SCAN puts the empty f levels of Th too low, so their share of the lowest empty states can be too high.", "These states are calculated without spin–orbit coupling, which would split Cs 5p, Th 5f and Th 6d.", "The remaining notes are on the crystal's structure and ground state.", "The gap in r²SCAN+rVV10 is typically 20 to 30% too narrow, by our tests."], "values": {"filled_shells": {"Cs 5p": {"electrons_per_atom": 6.0, "centre_eV": -7.26, "lower_mark_eV": -7.5, "upper_mark_eV": -6.9}, "Th 6d": {"electrons_per_atom": 2.2, "centre_eV": null, "lower_mark_eV": null, "upper_mark_eV": -1.0}, "Th 5f": {"electrons_per_atom": 0.6, "centre_eV": -1.38, "lower_mark_eV": -4.0, "upper_mark_eV": -0.3}, "P 3p": {"electrons_per_atom": 2.9, "centre_eV": null, "lower_mark_eV": null, "upper_mark_eV": -2.6}, "S 3p": {"electrons_per_atom": 4.6, "centre_eV": -2.12, "lower_mark_eV": -5.7, "upper_mark_eV": -0.5}}, "shares_within_0.3_eV_of_the_valence_band_top_percent": {"S 3p": 90, "P 3p": 3, "Th 5f": 2, "Th 6d": 1, "the rest": 5}, "shares_within_0.3_eV_of_the_conduction_band_bottom_percent": {"Th 5f": 47, "S 3p": 14, "Th 6d": 13, "P 3p": 8, "the rest": 17}, "shares_of_the_highest_filled_state_percent": {"S 3p": 94, "Th 5f": 2, "Th 6d": 1, "the rest": 2}, "shares_of_the_lowest_empty_state_percent": {"Th 5f": 41, "S 3p": 19, "Th 6d": 11, "P 3p": 7, "the rest": 23}}, "structure": {"cell": {"a": 12.304, "b": 12.456, "c": 12.501, "alpha": 114.53, "beta": 102.61, "gamma": 100.06}, "sites": [["Cs", "2i", 0.0994, 0.0662, 0.2596], ["Cs", "2i", 0.1247, 0.3523, 0.8961], ["Cs", "2i", 0.1681, 0.7294, 0.5538], ["Cs", "2i", 0.3515, 0.4269, 0.271], ["Th", "2i", 0.3528, 0.8205, 0.0027], ["Th", "2i", 0.3883, 0.2145, 0.6778], ["P", "2i", 0.2158, 0.0473, 0.9894], ["P", "2i", 0.2223, 0.3681, 0.5509], ["P", "2i", 0.2334, 0.6974, 0.1858], ["P", "2i", 0.2993, 0.5304, 0.7433], ["P", "2i", 0.3164, 0.0844, 0.8739], ["P", "2i", 0.3551, 0.8622, 0.3586], ["S", "2i", 0.1121, 0.1529, 0.0235], ["S", "2i", 0.1193, 0.4004, 0.4303], ["S", "2i", 0.1319, 0.5822, 0.2198], ["S", "2i", 0.1454, 0.8615, 0.8751], ["S", "2i", 0.1495, 0.2312, 0.5871], ["S", "2i", 0.155, 0.7725, 0.0863], ["S", "2i", 0.1718, 0.5811, 0.8108], ["S", "2i", 0.2027, 0.0549, 0.7136], ["S", "2i", 0.2637, 0.9674, 0.4465], ["S", "2i", 0.3377, 0.0718, 0.1414], ["S", "2i", 0.3548, 0.6321, 0.1089], ["S", "2i", 0.368, 0.3284, 0.5129], ["S", "2i", 0.3975, 0.4594, 0.8376], ["S", "2i", 0.3995, 0.6818, 0.7518], ["S", "2i", 0.4177, 0.97, 0.8629], ["S", "2i", 0.4266, 0.2586, 0.9503], ["S", "2i", 0.4442, 0.7863, 0.4492], ["S", "2i", 0.4647, 0.9395, 0.2892]], "relaxed_in": "r²SCAN+rVV10", "starting_structure": "a calculated one from the Materials Project"}, "ground_state": {"method": "r²SCAN+rVV10", "program": "our DFT code", "energy_above_hull_meV_per_atom": 0, "magnetic_order": "none"}, "notes_on_the_results": {"notes": ["Part of Th 6d lies far down, among the s bands, which pull its lower mark down to −12.1 eV, and can pull its centre too, which comes out at −3.64 eV, so neither is given as a value.", "Part of P 3p lies far down, among the s bands, which pull its lower mark down to −12.8 eV, and can pull its centre too, which comes out at −6.93 eV, so neither is given as a value.", "The highest energy at which Cs 5p holds most of the states is −7.02 eV, with no empty range between that and the next filled states."]}, "run_times": {"this_property": ["Our DFT code, r²SCAN+rVV10 single point with density of states (60 atoms, 3×3×3 k-mesh, 150-point k-mesh for the density of states): 10 min on 16 vCPUs (AMD EPYC)."]}}